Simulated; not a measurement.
{"material": "amorphous SiO₂/largely crystalline HfO₂ with an oxide layer of 50% Pb and 50% Ti", "family": "dipole layers between amorphous silica and largely crystalline hafnia", "design": {"dopant": "Ti", "codopant": "Pb", "share": 50}, "added_cations_1e14_per_cm2": {"Pb": 3.63, "Ti": 3.63}, "method": "Learned potentials made this structure. NEP89 quenched the two films, and PET-MAD relaxed them, and then, with every mass set to 25 u, melted the middle of the stack at 5000 K, held it at 3200 K for 4.5 ps, cooled it to 1400 K in 9 ps and then to 100 K, and relaxed it. r²SCAN at 500 eV (PAW, Γ point, dipole correction) then relaxed it for up to 12 steps, towards 0.12 eV/Å. Atoms tagged 0 stayed where the potentials put them, and those tagged 2 moved as one body. The undoped stacks' and crystalline oxides' values were calculated beforehand in the DFT code, with the same PAW files. A threshold shift is the vacuum step of a blank, which is the same stack with a layer of HfO₂, less this stack's.", "check_against_measurements": "This method missed its check: for six elements, differences between mean shifts were 0.32 V off, where 0.25 was allowed and predicting no change gives 0.44. That supports a large change's direction, and not its size. The other quantities are unchecked. No measured shift was compared for Pb. Measured with Ti alone, in other stacks: about +0.25 V for 1 nm of its oxide (Maeng et al., Applied Physics Letters 96, 082905, 2010).", "limits": "There is no silicon channel, gate metal or fixed charge, and the layer was put at the interface by hand. The potentials have no explicit long-range electrostatics. PET-MAD's energies favour large dipoles more than r²SCAN's do, so it probably exaggerates differences between layers. The slab's free faces can set its gap. The melt's height is fixed by an assumed volume for each oxide, which the added thickness mostly repeats.", "note": "This is one small glass. Its step scatters from glass to glass by 0.6 to 1.2 V, depending on the layer, so only the mean of many is a prediction. A state's shares are as the DFT code divides it among the atoms, and another division would give other shares.", "zero_of_the_shifts": "The blank only adds HfO₂ to HfO₂, which should shift nothing, yet its vacuum step lies 0.26 ± 0.05 V from that of the stack with no layer, for an unknown cause. So the zero of these shifts is unsure by about that much, and those from the blank were mostly more negative than the measured ones.", "threshold_shift_of_all_cells_V": {"mean": -0.456, "standard_error": 0.061, "cells": 127, "mean_from_the_stack_with_no_layer": -0.196}, "r2SCAN": {"vacuum_step_hafnia_less_silica_eV": -1.555, "slab_gap_eV": 3.266, "highest_filled_state_shares": {"O": 0.74, "Si": 0.02, "Hf": 0.0, "Ti": 0.03, "Pb": 0.21}, "lowest_empty_state_shares": {"O": 0.23, "Si": 0.0, "Hf": 0.03, "Ti": 0.71, "Pb": 0.03}, "threshold_shift_V": 0.781, "largest_force_left_eV_per_angstrom": 0.762, "dopants": {"Pb": {"effective_coordination_number": 3.33, "oxygen_bond_angstrom": 2.37, "share_of_its_oxygens_on_Si": 0.23, "share_of_its_oxygens_on_Hf": 0.38}, "Ti": {"effective_coordination_number": 4.38, "oxygen_bond_angstrom": 1.87, "share_of_its_oxygens_on_Si": 0.12, "share_of_its_oxygens_on_Hf": 0.59}}, "Si_O_Si_bridges": 46, "oxygens_on_one_Si": 4, "O_O_bonds": 0}, "structure_from_the_learned_potentials": {"cell_angstrom": [10.5, 10.5, 29.0], "elements": "O O O O O O Si O O O O Si O Si O O O O O O Si Si O O O Si O O Si Si O O Si O O O Si Si O O O Si O Si O Si O O O O O Si Si Si O O Si Si O Si O Si O Si O O O Si O O O Si O O O Hf O O O Hf Hf Hf O O O Hf Hf O O O O O O O O O O O Hf O O Hf O Hf O Hf O O Hf Hf O O Hf O O Hf Hf Hf O O O O O Hf Hf Hf O O O O O O Hf O O O Hf Hf O O Hf Hf O O O O O Ti Ti O Pb O O Ti Pb O O O O Pb O Pb O Ti", "tags": "10001101011011010100010001101011110100110100101110011000110110110010001012112222121121221212222111111221211221212112211222212111121221121112221211111111111111111111", "positions_angstrom": [[0.359, 5.177, 12.834], [0.661, 9.747, 8.012], [6.392, 0.08, 5.747], [7.056, 6.276, 7.637], [9.382, 1.315, 11.671], [6.601, 4.496, 9.555], [3.548, 4.322, 8.259], [9.25, 9.577, 18.162], [1.014, 5.761, 5.389], [1.693, 9.147, 10.421], [5.804, 8.424, 13.028], [2.032, 4.522, 5.688], [4.178, 6.984, 11.461], [6.681, 9.374, 9.811], [0.21, 8.219, 5.894], [8.649, 2.165, 9.307], [8.786, 9.761, 6.737], [3.759, 5.328, 9.5], [6.623, 9.384, 8.161], [3.448, 2.837, 8.906], [7.683, 5.137, 8.568], [4.717, 8.472, 11.88], [4.848, 4.446, 7.289], [6.923, 8.059, 5.812], [3.56, 4.6, 5.036], [10.357, 6.184, 9.403], [5.274, 4.57, 11.714], [0.083, 6.417, 7.8], [1.556, 10.249, 9.249], [8.781, 2.547, 7.761], [7.55, 8.074, 10.259], [2.769, 4.779, 11.9], [1.835, 9.434, 12.026], [3.388, 9.282, 12.423], [0.452, 0.403, 5.634], [0.969, 2.956, 11.568], [10.4, 6.648, 6.19], [6.131, 1.59, 6.314], [0.891, 5.148, 10.091], [8.762, 7.893, 12.607], [1.228, 3.154, 5.239], [1.16, 4.555, 11.616], [7.602, 1.926, 6.874], [0.953, 1.858, 6.2], [10.029, 7.341, 10.503], [5.069, 4.354, 5.683], [8.848, 5.609, 9.534], [5.223, 9.183, 10.488], [7.314, 2.907, 11.469], [2.431, 1.623, 6.809], [10.278, 2.245, 7.254], [0.475, 1.46, 11.377], [8.101, 1.647, 10.731], [3.51, 1.493, 8.002], [5.62, 2.829, 5.362], [5.017, 1.381, 7.468], [8.504, 7.151, 11.202], [6.82, 4.451, 11.177], [8.871, 6.285, 5.704], [4.007, 5.446, 11.1], [0.782, 1.037, 9.842], [7.275, 6.494, 6.045], [7.686, 5.743, 11.671], [9.942, 8.342, 13.599], [2.263, 4.556, 7.3], [8.531, 4.134, 7.629], [7.255, 0.298, 10.42], [10.399, 9.663, 6.566], [6.222, 5.468, 5.29], [3.064, 0.186, 8.811], [0.92, 8.431, 12.895], [7.186, 9.444, 6.626], [10.152, 7.181, 14.736], [4.006, 10.304, 23.952], [4.039, 4.108, 20.058], [9.247, 8.2, 19.811], [9.242, 2.658, 21.95], [7.502, 7.864, 23.906], [7.508, 10.307, 23.954], [5.753, 3.905, 23.534], [5.74, 2.916, 19.824], [7.505, 1.247, 22.429], [0.118, 0.436, 16.494], [7.51, 1.541, 20.281], [4.004, 2.611, 23.901], [0.504, 0.3, 18.546], [4.008, 6.491, 22.428], [9.255, 0.127, 22.14], [2.035, 1.785, 18.269], [4.003, 5.054, 23.96], [7.51, 9.335, 19.979], [2.248, 2.651, 21.949], [0.508, 5.051, 23.964], [9.25, 7.905, 21.949], [5.757, 0.128, 22.137], [9.242, 1.688, 18.345], [1.435, 2.958, 15.548], [9.512, 9.72, 14.307], [2.262, 2.954, 19.88], [7.588, 6.785, 20.262], [0.499, 1.535, 20.293], [5.758, 9.156, 23.526], [5.751, 2.655, 21.946], [4.022, 5.613, 18.69], [7.503, 5.056, 23.964], [9.261, 2.959, 19.88], [4.009, 9.306, 20.016], [0.498, 2.609, 23.905], [9.252, 3.906, 23.539], [5.743, 8.269, 19.814], [5.757, 5.376, 22.144], [3.738, 1.175, 16.546], [7.505, 6.494, 22.434], [2.315, 6.801, 18.35], [5.214, 6.333, 15.473], [2.259, 9.153, 23.527], [0.509, 6.488, 22.432], [7.442, 0.355, 18.525], [3.992, 6.788, 20.319], [2.264, 7.9, 21.942], [7.498, 2.613, 23.907], [4.012, 7.862, 23.9], [9.256, 5.379, 22.152], [2.257, 8.252, 19.801], [4.005, 1.242, 22.427], [0.57, 5.506, 18.544], [0.443, 6.779, 20.215], [5.718, 9.64, 18.188], [0.467, 9.308, 20.021], [0.514, 7.859, 23.898], [7.674, 5.445, 16.492], [2.257, 5.373, 22.142], [9.256, 9.158, 23.532], [8.162, 8.164, 16.072], [5.813, 1.634, 18.333], [0.506, 10.3, 23.957], [7.476, 5.504, 18.648], [4.041, 0.329, 18.409], [0.599, 4.076, 20.036], [2.253, 0.125, 22.138], [0.504, 1.241, 22.431], [2.254, 3.905, 23.534], [3.96, 1.532, 20.175], [5.758, 7.904, 21.942], [0.178, 5.514, 16.519], [7.406, 4.061, 20.067], [2.406, 4.269, 18.102], [9.092, 6.588, 16.263], [5.831, 4.774, 15.941], [6.425, 3.807, 14.549], [9.732, 2.524, 16.011], [1.329, 0.456, 12.323], [5.728, 6.83, 18.408], [9.097, 9.865, 16.118], [4.692, 2.793, 13.849], [9.257, 6.887, 18.185], [7.757, 0.466, 16.408], [9.251, 4.398, 18.443], [4.084, 3.85, 15.838], [1.542, 5.749, 14.646], [5.721, 4.379, 18.044], [5.808, 8.491, 15.241], [2.256, 9.705, 18.281], [2.775, 2.743, 16.658]]}, "structure_after_r2SCAN": {"cell_angstrom": [10.5, 10.5, 29.0], "elements": "O O O O O O Si O O O O Si O Si O O O O O O Si Si O O O Si O O Si Si O O Si O O O Si Si O O O Si O Si O Si O O O O O Si Si Si O O Si Si O Si O Si O Si O O O Si O O O Si O O O Hf O O O Hf Hf Hf O O O Hf Hf O O O O O O O O O O O Hf O O Hf O Hf O Hf O O Hf Hf O O Hf O O Hf Hf Hf O O O O O Hf Hf Hf O O O O O O Hf O O O Hf Hf O O Hf Hf O O O O O Ti Ti O Pb O O Ti Pb O O O O Pb O Pb O Ti", "tags": "10001101011011010100010001101011110100110100101110011000110110110010001012112222121121221212222111111221211221212112211222212111121221121112221211111111111111111111", "positions_angstrom": [[0.306, 5.322, 12.791], [0.661, 9.747, 8.012], [6.392, 0.08, 5.747], [7.056, 6.276, 7.637], [9.369, 1.27, 11.609], [6.603, 4.477, 9.534], [3.548, 4.322, 8.259], [8.985, 9.74, 17.986], [1.014, 5.761, 5.389], [1.648, 9.208, 10.426], [5.769, 8.436, 12.969], [2.032, 4.522, 5.688], [4.103, 7.014, 11.429], [6.644, 9.381, 9.805], [0.21, 8.219, 5.894], [8.636, 2.151, 9.298], [8.786, 9.761, 6.737], [3.735, 5.332, 9.498], [6.623, 9.384, 8.161], [3.448, 2.837, 8.906], [7.683, 5.137, 8.568], [4.66, 8.488, 11.835], [4.848, 4.446, 7.289], [6.923, 8.059, 5.812], [3.56, 4.6, 5.036], [10.336, 6.22, 9.396], [5.26, 4.625, 11.68], [0.083, 6.417, 7.8], [1.544, 10.292, 9.237], [8.781, 2.547, 7.761], [7.489, 8.073, 10.265], [2.715, 4.825, 11.902], [1.81, 9.522, 12.015], [3.351, 9.301, 12.424], [0.452, 0.403, 5.634], [0.812, 3.047, 11.59], [10.4, 6.648, 6.19], [6.131, 1.59, 6.314], [0.876, 5.199, 10.082], [8.719, 7.875, 12.596], [1.228, 3.154, 5.239], [1.124, 4.625, 11.608], [7.602, 1.926, 6.874], [0.953, 1.858, 6.2], [9.984, 7.389, 10.472], [5.069, 4.354, 5.683], [8.837, 5.625, 9.536], [5.17, 9.212, 10.457], [7.318, 2.917, 11.462], [2.431, 1.623, 6.809], [10.278, 2.245, 7.254], [0.453, 1.521, 11.341], [8.067, 1.648, 10.716], [3.51, 1.493, 8.002], [5.62, 2.829, 5.362], [5.017, 1.381, 7.468], [8.464, 7.147, 11.18], [6.781, 4.449, 11.16], [8.871, 6.285, 5.704], [3.976, 5.451, 11.108], [0.823, 1.127, 9.81], [7.275, 6.494, 6.045], [7.676, 5.732, 11.662], [9.864, 8.467, 13.544], [2.263, 4.556, 7.3], [8.531, 4.134, 7.629], [7.208, 0.306, 10.414], [10.399, 9.663, 6.566], [6.222, 5.468, 5.29], [3.064, 0.186, 8.811], [0.845, 8.56, 12.878], [7.186, 9.444, 6.626], [10.127, 7.413, 14.77], [3.784, 10.497, 23.782], [3.825, 4.264, 19.898], [9.026, 8.383, 19.641], [9.021, 2.85, 21.78], [7.281, 8.057, 23.736], [7.286, 10.5, 23.784], [5.532, 4.098, 23.364], [5.537, 3.08, 19.657], [7.283, 1.44, 22.259], [-0.154, 0.598, 16.332], [7.282, 1.714, 20.111], [3.782, 2.804, 23.731], [0.275, 0.459, 18.347], [3.787, 6.684, 22.258], [9.034, 0.32, 21.97], [1.884, 1.879, 18.086], [3.781, 5.247, 23.79], [7.29, 9.514, 19.842], [2.027, 2.844, 21.779], [0.287, 5.244, 23.794], [9.029, 8.098, 21.779], [5.536, 0.321, 21.967], [8.994, 1.851, 18.175], [1.27, 3.157, 15.402], [9.326, 9.867, 14.153], [2.064, 3.093, 19.692], [7.367, 6.976, 20.078], [0.287, 1.71, 20.099], [5.536, 9.349, 23.356], [5.529, 2.848, 21.776], [3.81, 5.756, 18.53], [7.282, 5.249, 23.794], [9.044, 3.119, 19.714], [3.774, 9.449, 19.859], [0.277, 2.802, 23.735], [9.031, 4.099, 23.369], [5.523, 8.419, 19.641], [5.535, 5.568, 21.974], [3.607, 1.172, 16.389], [7.284, 6.687, 22.264], [2.102, 6.93, 18.184], [5.197, 6.124, 15.06], [2.037, 9.346, 23.357], [0.287, 6.681, 22.262], [7.22, 0.504, 18.386], [3.778, 6.946, 20.145], [2.043, 8.093, 21.772], [7.276, 2.806, 23.737], [3.791, 8.055, 23.73], [9.035, 5.572, 21.982], [2.013, 8.395, 19.63], [3.783, 1.435, 22.257], [0.362, 5.656, 18.376], [0.235, 6.958, 20.054], [5.503, 9.795, 18.058], [0.229, 9.489, 19.84], [0.292, 8.052, 23.728], [7.496, 5.629, 16.389], [2.035, 5.566, 21.972], [9.034, 9.351, 23.362], [7.948, 8.301, 15.896], [5.59, 1.798, 18.153], [0.285, 10.493, 23.787], [7.271, 5.671, 18.493], [3.798, 0.445, 18.305], [0.418, 4.238, 19.845], [2.032, 0.318, 21.968], [0.282, 1.434, 22.261], [2.033, 4.098, 23.364], [3.747, 1.692, 20.028], [5.536, 8.097, 21.772], [-0.049, 5.556, 16.377], [7.189, 4.232, 19.924], [2.239, 4.384, 17.893], [8.928, 6.736, 16.129], [5.72, 4.644, 15.858], [6.69, 3.416, 15.054], [9.455, 2.786, 15.846], [1.343, 0.558, 12.298], [5.492, 6.99, 18.215], [8.842, 10.024, 15.92], [5.396, 1.545, 14.886], [9.103, 7.058, 18.02], [7.426, 0.596, 16.208], [9.032, 4.564, 18.318], [4.059, 3.712, 15.738], [1.463, 5.831, 14.576], [5.544, 4.527, 17.924], [5.575, 8.264, 15.128], [2.02, 9.824, 18.116], [2.608, 2.882, 16.464]]}, "run_times": ["melt and quench of 2 cells with the learned potential PET-MAD, 64 runs (164 atoms): 3,334 to 6,077 s each on 4 vCPUs (AMD EPYC).", "r²SCAN relaxation, 127 runs (164 atoms): 115 to 1,108 s each on 16 vCPUs (AMD EPYC, Intel Xeon).", "HSE06 single point, 4 runs (164 atoms): 477 to 693 s each on 16 vCPUs (AMD EPYC)."]}